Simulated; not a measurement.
{"material": "amorphous SiO₂/largely crystalline HfO₂ with an oxide layer of 75% W and 25% Pb", "family": "dipole layers between amorphous silica and largely crystalline hafnia", "design": {"dopant": "Pb", "codopant": "W", "share": 75}, "added_cations_1e14_per_cm2": {"Pb": 1.81, "W": 5.44}, "method": "Learned potentials made this structure. NEP89 quenched the two films, and PET-MAD relaxed them, and then, with every mass set to 25 u, melted the middle of the stack at 5000 K, held it at 3200 K for 4.5 ps, cooled it to 1400 K in 9 ps and then to 100 K, and relaxed it. r²SCAN at 500 eV (PAW, Γ point, dipole correction) then relaxed it for up to 12 steps, towards 0.12 eV/Å. Atoms tagged 0 stayed where the potentials put them, and those tagged 2 moved as one body. The undoped stacks' and crystalline oxides' values were calculated beforehand in the DFT code, with the same PAW files. A threshold shift is the vacuum step of a blank, which is the same stack with a layer of HfO₂, less this stack's.", "check_against_measurements": "This method missed its check: for six elements, differences between mean shifts were 0.32 V off, where 0.25 was allowed and predicting no change gives 0.44. That supports a large change's direction, and not its size. The other quantities are unchecked. No measured shift was compared for Pb. No measured shift was compared for W.", "limits": "There is no silicon channel, gate metal or fixed charge, and the layer was put at the interface by hand. The potentials have no explicit long-range electrostatics. PET-MAD's energies favour large dipoles more than r²SCAN's do, so it probably exaggerates differences between layers. The slab's free faces can set its gap. The melt's height is fixed by an assumed volume for each oxide, which the added thickness mostly repeats.", "note": "This is one small glass. Its step scatters from glass to glass by 0.6 to 1.2 V, depending on the layer, so only the mean of many is a prediction. A state's shares are as the DFT code divides it among the atoms, and another division would give other shares.", "zero_of_the_shifts": "The blank only adds HfO₂ to HfO₂, which should shift nothing, yet its vacuum step lies 0.26 ± 0.05 V from that of the stack with no layer, for an unknown cause. So the zero of these shifts is unsure by about that much, and those from the blank were mostly more negative than the measured ones.", "threshold_shift_of_all_cells_V": {"mean": -0.523, "standard_error": 0.065, "cells": 128, "mean_from_the_stack_with_no_layer": -0.258}, "r2SCAN": {"vacuum_step_hafnia_less_silica_eV": -1.734, "slab_gap_eV": 2.724, "highest_filled_state_shares": {"O": 0.83, "Si": 0.04, "Hf": 0.0, "W": 0.0, "Pb": 0.13}, "lowest_empty_state_shares": {"O": 0.36, "Si": 0.0, "Hf": 0.05, "W": 0.59, "Pb": 0.0}, "threshold_shift_V": 0.718, "largest_force_left_eV_per_angstrom": 0.109, "dopants": {"Pb": {"effective_coordination_number": 2.93, "oxygen_bond_angstrom": 2.297, "share_of_its_oxygens_on_Si": 0.5, "share_of_its_oxygens_on_Hf": 0.17}, "W": {"effective_coordination_number": 4.64, "oxygen_bond_angstrom": 1.831, "share_of_its_oxygens_on_Si": 0.07, "share_of_its_oxygens_on_Hf": 0.63}}, "Si_O_Si_bridges": 45, "oxygens_on_one_Si": 6, "O_O_bonds": 0}, "structure_from_the_learned_potentials": {"cell_angstrom": [10.5, 10.5, 31.0], "elements": "O Si O O O Si Si Si Si O O Si O O O O Si O O O O O O Si O Si O O O O O Si O O O O Si O O Si O O Si O Si Si O O O Si Si Si Si O Si Si O Si O O O Si Si O O O O O O O O O O Hf O O O Hf Hf Hf O O O Hf O O O O Hf Hf Hf Hf O Hf Hf O O O O O Hf Hf O O O Hf Hf Hf O O O O O O O Hf O O O O O O O Hf O O Hf Hf Hf O O Hf O O O O Hf O O O O O O Hf O O W O O O W W O Pb O O O O O W Pb W O O O O O O W O O O", "tags": "1001110111111100000110001101011101111010101110000101000111010000011100012222111221212111111121221122212122212222111211122112121221112211221122121111111111111111111111111111", "positions_angstrom": [[1.818, 9.226, 12.116], [4.524, 10.298, 6.105], [1.972, 4.996, 6.651], [3.283, 10.442, 10.129], [2.455, 4.425, 11.405], [5.676, 2.237, 11.301], [3.104, 3.962, 7.222], [10.049, 6.258, 13.812], [5.729, 9.517, 11.269], [1.092, 9.299, 9.654], [8.732, 6.439, 12.885], [0.388, 8.464, 12.286], [1.108, 1.106, 11.179], [7.042, 2.733, 10.527], [4.598, 0.019, 7.743], [3.506, 0.895, 5.442], [0.924, 6.164, 7.117], [7.426, 4.479, 6.498], [9.435, 8.549, 8.815], [0.675, 1.051, 15.357], [7.233, 9.344, 11.803], [1.912, 10.171, 7.047], [0.801, 6.593, 8.686], [9.848, 1.529, 6.45], [0.333, 7.7, 13.722], [7.438, 5.578, 12.472], [3.828, 8.836, 5.881], [8.468, 1.25, 12.472], [4.62, 3.964, 6.554], [0.672, 5.263, 13.154], [4.473, 3.068, 10.578], [0.26, 7.91, 9.512], [3.237, 8.404, 8.4], [5.633, 2.646, 12.862], [6.012, 6.275, 12.781], [2.73, 4.218, 14.232], [1.808, 10.245, 10.784], [7.57, 10.186, 7.699], [7.614, 4.234, 13.375], [2.565, 8.672, 6.925], [9.743, 9.566, 12.261], [9.697, 3.078, 6.856], [6.443, 3.348, 14.052], [4.472, 5.868, 10.692], [4.639, 6.763, 12.059], [2.15, 1.126, 6.325], [9.974, 0.565, 7.763], [9.91, 5.659, 6.733], [6.497, 2.114, 7.086], [3.686, 4.467, 10.287], [7.138, 0.727, 6.515], [8.492, 10.39, 11.648], [8.919, 4.444, 7.204], [8.658, 4.427, 8.823], [4.135, 9.626, 9.028], [7.339, 4.144, 9.751], [5.504, 9.114, 9.714], [2.281, 5.027, 12.914], [6.092, 4.233, 8.701], [3.255, 6.404, 12.906], [2.488, 2.455, 7.221], [8.942, 10.105, 8.581], [6.124, 3.7, 7.157], [1.508, 7.546, 6.443], [8.492, 1.073, 5.67], [7.444, 5.278, 10.888], [8.675, 0.191, 10.056], [0.138, 7.405, 11.058], [3.309, 4.565, 8.687], [6.03, 0.002, 5.569], [0.724, 1.404, 5.592], [5.477, 0.632, 11.345], [3.619, 2.763, 23.74], [5.369, 3.88, 24.021], [0.123, 5.29, 23.539], [5.363, 5.25, 25.49], [5.265, 6.585, 21.467], [5.49, 8.07, 20.057], [7.122, 5.495, 21.384], [7.122, 1.297, 25.131], [7.12, 0.04, 23.549], [5.404, 9.407, 21.827], [1.868, 0.0, 25.503], [3.621, 0.098, 21.391], [7.117, 8.014, 23.732], [1.324, 4.713, 19.588], [1.853, 9.487, 21.888], [0.597, 5.634, 17.244], [0.152, 0.49, 21.349], [2.023, 2.693, 19.507], [0.225, 5.458, 21.408], [3.53, 5.366, 21.428], [3.608, 5.29, 23.54], [3.782, 3.895, 15.915], [8.873, 3.878, 24.024], [8.866, 5.253, 25.491], [1.826, 4.164, 21.962], [5.376, 4.07, 21.958], [8.875, 0.001, 25.501], [5.37, 0.001, 25.504], [5.367, 9.131, 24.031], [8.851, 8.025, 20.279], [3.616, 0.039, 23.547], [8.792, 1.403, 21.408], [0.122, 2.763, 23.742], [3.613, 6.542, 25.125], [1.87, 3.881, 24.028], [8.608, 2.818, 19.845], [0.121, 0.041, 23.543], [0.116, 8.015, 23.735], [5.373, 2.443, 25.55], [1.862, 7.694, 25.554], [8.956, 4.15, 21.49], [3.789, 3.707, 20.189], [5.401, 3.085, 17.331], [3.621, 1.294, 25.131], [5.361, 1.501, 21.96], [8.822, 9.387, 21.892], [8.214, 2.19, 17.861], [1.872, 2.443, 25.558], [5.368, 7.691, 25.553], [0.08, 9.533, 19.974], [6.084, 0.388, 17.114], [7.115, 6.544, 25.12], [2.674, 9.694, 16.212], [7.112, 5.289, 23.535], [7.159, 0.143, 21.439], [8.868, 9.131, 24.027], [0.122, 1.292, 25.131], [2.011, 1.385, 21.183], [3.394, 5.817, 16.662], [1.687, 8.223, 20.178], [7.124, 2.764, 23.737], [8.863, 7.693, 25.552], [7.147, 9.308, 19.931], [4.151, 1.412, 19.765], [1.866, 9.131, 24.028], [3.615, 8.014, 23.741], [6.733, 3.953, 19.981], [7.353, 5.99, 16.632], [1.866, 5.251, 25.501], [8.871, 2.444, 25.558], [0.069, 6.952, 20.061], [0.116, 6.545, 25.124], [3.392, 1.901, 15.68], [1.902, 7.528, 18.209], [5.348, 2.667, 20.54], [3.575, 6.154, 19.469], [2.004, 6.735, 21.57], [6.806, 1.569, 19.909], [6.339, 7.544, 16.467], [2.098, 0.841, 16.347], [2.637, 3.76, 17.725], [10.493, 2.022, 12.882], [9.59, 5.89, 15.305], [0.048, 2.22, 19.868], [9.148, 7.456, 18.026], [5.479, 7.935, 18.01], [7.096, 2.25, 15.103], [9.254, 5.902, 17.234], [2.813, 7.637, 15.19], [2.294, 5.724, 18.186], [7.198, 6.811, 19.866], [8.83, 6.637, 21.774], [3.607, 9.055, 20.02], [5.447, 4.242, 14.922], [7.458, 8.756, 16.054], [5.1, 7.552, 15.193], [6.71, 1.955, 16.898], [1.803, 1.197, 18.089], [4.758, 8.396, 12.003], [8.991, 4.658, 18.485]]}, "structure_after_r2SCAN": {"cell_angstrom": [10.5, 10.5, 31.0], "elements": "O Si O O O Si Si Si Si O O Si O O O O Si O O O O O O Si O Si O O O O O Si O O O O Si O O Si O O Si O Si Si O O O Si Si Si Si O Si Si O Si O O O Si Si O O O O O O O O O O Hf O O O Hf Hf Hf O O O Hf O O O O Hf Hf Hf Hf O Hf Hf O O O O O Hf Hf O O O Hf Hf Hf O O O O O O O Hf O O O O O O O Hf O O Hf Hf Hf O O Hf O O O O Hf O O O O O O Hf O O W O O O W W O Pb O O O O O W Pb W O O O O O O W O O O", "tags": "1001110111111100000110001101011101111010101110000101000111010000011100012222111221212111111121221122212122212222111211122112121221112211221122121111111111111111111111111111", "positions_angstrom": [[1.844, 9.257, 12.093], [4.524, 10.298, 6.105], [1.972, 4.996, 6.651], [3.292, 10.462, 10.116], [2.487, 4.453, 11.363], [5.702, 2.269, 11.304], [3.104, 3.962, 7.222], [10.097, 6.272, 13.708], [5.751, 9.552, 11.264], [1.095, 9.314, 9.637], [8.777, 6.51, 12.797], [0.421, 8.486, 12.268], [1.11, 1.124, 11.157], [7.071, 2.764, 10.539], [4.598, 0.019, 7.743], [3.506, 0.895, 5.442], [0.924, 6.164, 7.117], [7.426, 4.479, 6.498], [9.435, 8.549, 8.815], [1.284, 0.839, 15.142], [7.25, 9.374, 11.804], [1.912, 10.171, 7.047], [0.801, 6.593, 8.686], [9.848, 1.529, 6.45], [0.39, 7.706, 13.696], [7.487, 5.634, 12.396], [3.828, 8.836, 5.881], [8.52, 1.269, 12.469], [4.62, 3.964, 6.554], [0.713, 5.271, 13.072], [4.499, 3.088, 10.576], [0.268, 7.919, 9.502], [3.237, 8.404, 8.4], [5.67, 2.709, 12.86], [6.058, 6.308, 12.732], [2.805, 4.247, 14.149], [1.814, 10.268, 10.755], [7.57, 10.186, 7.699], [7.721, 4.266, 13.248], [2.565, 8.672, 6.925], [9.766, 9.573, 12.262], [9.697, 3.078, 6.856], [6.545, 3.438, 13.986], [4.51, 5.886, 10.66], [4.68, 6.789, 12.018], [2.15, 1.126, 6.325], [9.974, 0.565, 7.763], [9.91, 5.659, 6.733], [6.497, 2.114, 7.086], [3.721, 4.485, 10.265], [7.138, 0.727, 6.515], [8.518, 10.407, 11.649], [8.919, 4.444, 7.204], [8.658, 4.427, 8.823], [4.135, 9.626, 9.028], [7.342, 4.164, 9.737], [5.515, 9.139, 9.713], [2.325, 5.073, 12.856], [6.092, 4.233, 8.701], [3.296, 6.443, 12.871], [2.488, 2.455, 7.221], [8.942, 10.105, 8.581], [6.124, 3.7, 7.157], [1.508, 7.546, 6.443], [8.492, 1.073, 5.67], [7.449, 5.347, 10.818], [8.686, 0.194, 10.056], [0.185, 7.419, 11.051], [3.309, 4.565, 8.687], [6.03, 0.002, 5.569], [0.724, 1.404, 5.592], [5.491, 0.665, 11.357], [3.847, 3.188, 23.464], [5.597, 4.304, 23.745], [0.35, 5.714, 23.263], [5.59, 5.675, 25.214], [5.475, 7.0, 21.169], [5.722, 8.5, 19.783], [7.351, 5.914, 21.108], [7.35, 1.721, 24.854], [7.347, 0.465, 23.272], [5.63, 9.834, 21.552], [2.096, 0.425, 25.226], [3.834, 0.508, 21.116], [7.344, 8.438, 23.455], [1.49, 5.105, 19.322], [2.076, 9.888, 21.61], [0.736, 6.01, 16.986], [0.375, 0.878, 21.08], [2.241, 3.074, 19.285], [0.442, 5.866, 21.135], [3.743, 5.796, 21.154], [3.835, 5.715, 23.263], [3.938, 4.171, 15.778], [9.1, 4.303, 23.748], [9.093, 5.678, 25.215], [2.053, 4.576, 21.682], [5.59, 4.489, 21.675], [9.102, 0.426, 25.224], [5.597, 0.426, 25.228], [5.594, 9.556, 23.755], [9.085, 8.434, 19.998], [3.844, 0.464, 23.271], [9.009, 1.803, 21.162], [0.349, 3.188, 23.465], [3.84, 6.966, 24.848], [2.097, 4.306, 23.751], [8.846, 3.196, 19.615], [0.348, 0.466, 23.267], [0.343, 8.44, 23.458], [5.601, 2.868, 25.274], [2.089, 8.118, 25.278], [9.184, 4.553, 21.272], [4.006, 4.139, 19.922], [5.638, 3.371, 17.382], [3.848, 1.719, 24.854], [5.58, 1.943, 21.684], [9.061, 9.804, 21.617], [8.514, 2.523, 17.66], [2.1, 2.868, 25.282], [5.595, 8.116, 25.276], [0.321, 9.932, 19.696], [6.314, 0.635, 17.203], [7.342, 6.969, 24.844], [3.423, 9.904, 16.352], [7.34, 5.714, 23.259], [7.386, 0.552, 21.165], [9.095, 9.556, 23.751], [0.349, 1.717, 24.855], [2.229, 1.793, 20.974], [3.478, 6.168, 16.355], [1.928, 8.612, 19.906], [7.351, 3.189, 23.461], [9.09, 8.118, 25.275], [7.384, 9.722, 19.666], [4.348, 1.814, 19.523], [2.093, 9.556, 23.752], [3.842, 8.439, 23.464], [6.981, 4.358, 19.744], [7.485, 6.36, 16.47], [2.094, 5.676, 25.225], [9.098, 2.869, 25.281], [0.301, 7.36, 19.798], [0.343, 6.97, 24.848], [3.799, 2.138, 15.63], [2.043, 7.929, 17.901], [5.56, 3.097, 20.26], [3.693, 6.59, 19.197], [2.214, 7.149, 21.331], [7.01, 1.964, 19.633], [6.51, 7.918, 16.212], [2.604, 0.96, 16.279], [2.809, 4.12, 17.523], [10.56, 2.004, 12.882], [9.612, 5.847, 15.174], [0.28, 2.594, 19.637], [9.339, 7.824, 17.759], [5.671, 8.325, 17.754], [7.17, 2.37, 15.066], [9.383, 6.223, 17.054], [3.005, 8.098, 14.971], [2.414, 6.129, 17.911], [7.42, 7.23, 19.606], [9.057, 7.051, 21.495], [3.831, 9.464, 19.748], [5.631, 4.437, 14.841], [7.622, 9.119, 15.74], [5.266, 7.842, 14.947], [6.9, 2.203, 16.895], [2.064, 1.51, 17.914], [4.774, 8.424, 11.988], [9.191, 5.048, 18.37]]}, "run_times": ["melt and quench of 2 cells with the learned potential PET-MAD, 64 runs (172 atoms): 2,232 to 5,396 s each on 4 vCPUs (AMD EPYC, Intel Xeon).", "r²SCAN relaxation, 128 runs (172 atoms): 120 to 1,000 s each on 16 vCPUs (AMD EPYC, Intel Xeon).", "HSE06 single point, 4 runs (172 atoms): 479 to 562 s each on 16 vCPUs (AMD EPYC)."]}